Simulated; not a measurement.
{"material": "amorphous Hf₂Si₂O₅N₂", "defect": "Al in place of Hf", "method": "These results are calculated by density functional theory, in the hybrid HSE06 unless a key names another functional. The film is modelled by 6 periodic cells, with no surface, which were chosen from 12 for a low energy, a wide gap and few dangling bonds. First the learned potential PET-MAD-S 1.6 quenched them from the melt at about 70 K/ps, with springs to keep hot anions from pairing. r²SCAN then aged each by keeping whichever of over 100 local disturbances lowered it, and r²SCAN+rVV10 relaxed it to zero stress. Plain r²SCAN then relaxed its atoms once more. Each site is a random Hf atom of a cell. The film only relaxes about the defect, and isn't melted or annealed with it, so an impurity that was there during growth may be bonded otherwise. Our plane-wave PAW DFT code relaxed each charge at fixed volume and spin, first in r²SCAN (500 eV) from distorted starts and from the neighbouring charges' structures, and then in HSE06 (450 eV) from the best of those, at Γ. Spin–orbit coupling and zero-point motion are left out. Charged cells have Kumagai and Oba's correction, and vertical levels that of Gake et al., both in our own code, with the film's dielectric constants from perturbation theory in r²SCAN, at Γ in one to three of its cells.", "known_error": "In our tests, mostly on vacancies, H and main-group guests in oxides and nitrides, a site's thermodynamic level in HSE06 moved by 0.05 eV in VASP at the same structures (root mean square), by 0.2 in a cell four times as large, and by 0.2 with 60% more starts, which moved a mean of six sites by 0.1. Most hardly moved, and a few by 1 eV or more. Those starts moved HSE06's vertical levels by 0.4 eV, and formation energies in both HSE06 and r²SCAN by 0.2, apart from two sites in Si₃N₄. Where we compared them, HSE06's gaps of such cells lay from about 1.5 eV under measured ones (SiO₂ and AlN) to about 1 over (Nb₂O₅), so whether a level near an edge is in a real film's gap isn't settled.", "check_against_measurements": "We found no measured level of an identified defect in an amorphous nitride. In HSE06, eleven vertical levels in amorphous oxides were 0.9 eV from measured absorption, photoemission and detrapping energies (root mean square), which misses our bar of 0.6, though an absorption also has the attraction that these leave out. The error in a change was 1.2 eV, against 2.1 for predicting none. HSE06's thermodynamic levels in two silicate glasses failed against redox potentials in melts: under 80% of pairs were in order, and changes were worse than predicting none. A melt compensates each charge and these cells don't, and the errors follow the defect's charge, by about 1 eV for each unit.", "definitions": "A level is the Fermi level at which two relaxed charges are equal in energy, whatever barrier lies between them. A vertical level keeps the atoms of its first charge, and has no attraction between electron and hole. Each method's edges are its own highest filled and lowest empty levels of the same cell with nothing added. They can be tail states, and they and the film's own traps can lie on the miscoordinated atoms that a fast quench leaves. U is the level at which a charge gains an electron less that at which it loses one. It is given only at sites where every carrier is on or beside the defect, and the spin on the Al changes in both steps with no bond between anions made or broken, so its mean needn't be the difference of the mean levels. A carrier counts as spread if under about half of it lies in a sphere of 15 atoms' volume. So small a cell can't hold a shallow, hydrogen-like state. A state with no unpaired electron is spin-restricted. Each method has its own state of each charge, which is the lowest that it found, except that one with a spread carrier has to be 0.7 eV lower to count, and one with a carrier trapped elsewhere 0.5 eV. Charges that weren't tried can be lower, as the film itself can trap further carriers. A bond is any contact within 0.45 Å of the covalent radii's sum that no third atom bridges at over 80°. Formation energies have the Fermi level at the method's own valence edge, and exchange atoms with fcc Al and hcp Hf. They leave out what the glass itself gained, where undoing the defect shows a gain. If the Al held all the change, its formal valence would be the charge plus 4. An atom's spin or share is that in its Voronoi cell.", "charges_tried": ["0", "−1"], "site": "2 of 6", "place_angstrom": [-0.2, 7.0, 1.95], "bonds_of_the_Hf_that_was_there_in_r2scan": "O at 1.96, O at 2.01, O at 2.07, O at 2.21, O at 2.25, O at 2.25 Å", "the_host_cells_atoms_by_number_of_bonds_in_r2scan": {"Hf": {"5": 5, "6": 8, "7": 7}, "N": {"3": 13, "4": 7}, "O": {"2": 19, "3": 27, "4": 4}, "Si": {"4": 20}}, "structure_before_relaxing_made_from_the_r2scan_host": {"lattice_angstrom": [[11.455, 0.449, -0.121], [0.453, 11.034, -0.232], [-0.119, -0.224, 11.105]], "positions_angstrom": {"Hf1": [3.42, 9.98, 8.93], "Hf2": [8.61, 2.33, 2.65], "Hf3": [7.91, 3.06, 6.14], "Hf4": [0.25, 1.92, 4.17], "Hf5": [10.84, 3.93, 0.81], "Hf6": [9.55, 0.52, 7.88], "Hf7": [0.76, 9.98, 2.59], "Hf8": [3.11, 8.39, 0.63], "Hf9": [9.37, 10.28, 3.95], "Hf10": [5.69, 11.09, 10.83], "Hf11": [2.98, 0.39, 5.94], "Hf12": [1.41, 6.32, 4.52], "Hf13": [5.5, 1.24, 3.21], "Hf14": [6.29, 0.53, 7.94], "Hf15": [3.27, 5.1, 10.76], "Hf16": [2.29, 0.94, 0.86], "Hf17": [9.76, 4.88, 4.41], "Hf18": [0.36, 7.86, 10.0], "Hf19": [6.05, 4.34, 3.21], "N20": [8.46, 10.96, 8.68], "N21": [3.08, 7.4, 5.21], "N22": [2.16, 9.98, 4.39], "N23": [2.19, 0.65, 9.81], "N24": [6.29, 5.25, 1.44], "N25": [8.78, 5.88, 8.66], "N26": [7.44, 10.06, -0.13], "N27": [10.71, 1.06, 9.57], "N28": [4.09, 0.1, 4.29], "N29": [2.78, 10.25, 1.85], "N30": [2.93, 9.82, 6.92], "N31": [2.13, 4.4, 4.07], "N32": [8.01, 3.86, 4.06], "N33": [10.63, 3.36, 5.56], "N34": [4.58, 7.02, 0.16], "N35": [9.26, 3.08, 7.87], "N36": [-0.98, 0.41, 3.71], "N37": [7.49, 3.8, 10.07], "N38": [7.73, 6.61, -0.03], "N39": [6.3, 3.1, 7.65], "O40": [0.54, 2.04, 8.01], "O41": [11.2, 4.92, 7.79], "O42": [0.82, 2.33, 11.0], "O43": [6.53, 8.11, 1.75], "O44": [3.91, 3.89, 6.26], "O45": [6.66, 2.59, 2.12], "O46": [4.42, 1.39, 6.95], "O47": [11.1, 9.52, 8.19], "O48": [9.49, 1.88, 0.83], "O49": [5.96, 2.63, 5.14], "O50": [1.79, 2.24, 2.57], "O51": [4.78, 4.09, 9.86], "O52": [4.21, 9.72, 10.9], "O53": [8.69, 5.34, 6.08], "O54": [2.98, 4.32, 1.33], "O55": [10.85, 6.48, 3.82], "O56": [11.58, 5.56, 1.39], "O57": [7.63, 0.85, 3.7], "O58": [8.05, 1.13, 6.52], "O59": [10.55, 3.53, 2.95], "O60": [0.82, 8.05, 5.99], "O61": [8.17, 8.98, 4.8], "O62": [8.71, 8.35, 9.28], "O63": [10.08, 4.25, 10.18], "O64": [1.64, 4.99, 6.46], "O65": [6.53, 10.06, 6.5], "O66": [4.14, 8.42, 3.0], "O67": [2.09, 8.86, 9.95], "O68": [10.26, 7.17, 10.86], "O69": [8.84, 4.33, 1.4], "O70": [5.84, 1.65, 9.82], "O71": [10.96, 9.1, 3.27], "O72": [1.96, 2.2, 5.59], "O73": [1.64, 7.04, 2.75], "O74": [5.02, 5.92, 3.86], "O75": [0.81, 6.73, 8.41], "O76": [0.7, 11.24, 0.86], "O77": [10.0, 7.54, 6.67], "O78": [10.16, 10.33, -0.39], "O79": [4.31, 3.11, 3.25], "O80": [2.22, 4.58, 9.08], "O81": [7.4, 7.52, 6.89], "O82": [6.23, 10.66, 1.88], "O83": [4.2, 1.37, 1.28], "O84": [5.68, 8.14, 5.05], "O85": [5.38, 10.52, 8.83], "O86": [10.32, 10.22, 5.98], "O87": [8.74, 9.53, 2.18], "O88": [1.95, 6.81, -0.15], "O89": [0.68, 8.61, 1.0], "Si90": [4.51, 7.39, 4.28], "Si91": [2.3, 8.82, 5.71], "Si92": [6.16, 6.86, 0.78], "Si93": [6.97, 8.68, 5.82], "Si94": [10.39, 0.79, 0.0], "Si95": [8.6, 9.83, 9.92], "Si96": [8.82, 6.91, 10.03], "Si97": [7.32, 9.5, 1.47], "Si98": [8.88, 4.2, 9.13], "Si99": [0.72, 1.46, 9.56], "Si100": [10.81, 3.46, 7.26], "Si101": [5.08, 2.83, 6.51], "Si102": [8.71, 6.62, 7.13], "Si103": [3.57, 9.97, 3.29], "Si104": [2.44, 3.81, 5.62], "Si105": [7.65, 4.93, 0.45], "Si106": [1.17, 5.21, 8.08], "Si107": [10.91, 8.87, 6.72], "Si108": [6.04, 3.24, 9.4], "Si109": [2.82, 3.57, 2.73], "Al110": [-0.2, 7.0, 1.95]}}, "gap_in_hse06_ev": 4.17, "gap_in_r2scan_ev": 3.25, "levels": [{"charges": "0/−1", "above_valence_edge_in_hse06_ev": 0.68, "below_conduction_edge_in_hse06_ev": 3.49, "above_valence_edge_in_r2scan_ev": 0.14, "notes_on_hse06": ["Here a carrier lies mainly on the film's atoms beyond the defect's first neighbours at charge 0, in a trap that the film has anyway or that the defect made."]}], "states_in_hse06": [{"charge": "0", "unpaired_electrons": 1, "carriers": "some trapped elsewhere in the film", "lowest_of_the_charges_tried_at_fermi_levels": "below 0.68 eV", "formation_energy_in_r2scan_ev": 3.07, "bonds_of_the_added_Al": "O at 1.73, O at 1.81, O at 1.83, O at 1.87, O at 2.00 Å", "atoms_with_most_spin": [{"atom": "N34", "spin": 0.77, "from_the_added_atom_angstrom": 4.2, "bonds": "Si at 1.76, Hf at 2.25, Hf at 2.27 Å"}, {"atom": "N24", "spin": 0.13, "from_the_added_atom_angstrom": 5.9, "bonds": "Si at 1.72, Si at 1.73, Hf at 2.08 Å"}], "unpaired_electrons_tried_in_either_method": [1], "starts": {"HSE06": 3, "r²SCAN": 11}, "largest_force_ev_per_angstrom": 0.018, "relaxed_positions_of_atoms_that_moved_over_0.15_angstrom": {"Hf7": [0.7, 9.81, 2.57], "Hf12": [1.34, 6.41, 4.33], "Hf15": [3.33, 4.96, 10.73], "Hf18": [0.19, 8.06, 9.85], "N34": [4.74, 6.94, 0.16], "N38": [7.91, 6.59, 0.02], "O47": [11.14, 9.66, 8.09], "O49": [5.96, 2.8, 5.16], "O51": [4.8, 3.95, 9.9], "O52": [4.29, 9.47, 10.78], "O55": [10.89, 6.43, 4.33], "O62": [9.02, 8.31, 9.35], "O67": [2.12, 8.68, 9.86], "O68": [10.55, 7.02, 10.75], "O71": [10.95, 9.15, 3.46], "O73": [1.67, 7.21, 2.6], "O87": [8.79, 9.72, 2.11], "O88": [2.06, 6.64, 0.04], "O89": [0.73, 8.56, 0.82], "Si92": [6.38, 6.89, 0.8], "Si96": [9.04, 6.83, 10.07], "Al110": [0.64, 6.72, 1.17]}}, {"charge": "−1", "unpaired_electrons": 0, "lowest_of_the_charges_tried_at_fermi_levels": "above 0.68 eV", "formation_energy_in_r2scan_ev": 3.21, "correction_included_in_hse06_ev": 0.39, "bonds_of_the_added_Al": "O at 1.73, O at 1.80, O at 1.83, O at 1.86, O at 2.05 Å", "unpaired_electrons_tried_in_either_method": [0], "starts": {"HSE06": 1, "r²SCAN": 8}, "largest_force_ev_per_angstrom": 0.024, "relaxed_positions_of_atoms_that_moved_over_0.15_angstrom": {"Hf7": [0.71, 9.81, 2.55], "Hf12": [1.35, 6.4, 4.31], "Hf18": [0.24, 8.01, 9.86], "O55": [10.89, 6.42, 4.32], "O62": [8.9, 8.33, 9.33], "O67": [2.14, 8.69, 9.86], "O68": [10.48, 7.04, 10.73], "O71": [10.96, 9.14, 3.46], "O73": [1.69, 7.18, 2.58], "O88": [1.94, 6.67, -0.04], "O89": [0.67, 8.56, 0.84], "Si96": [8.96, 6.86, 10.06], "Al110": [0.61, 6.73, 1.17]}}]}